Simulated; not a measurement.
{"material": "amorphous Si₈₇Al₁₃ oxynitride with 61% N", "nominal_atomic_percent": {"Al": 5.24, "N": 36.43, "O": 23.29, "Si": 35.04}, "how_its_cells_were_made": "The learned potential PET-MAD-S 1.6 cooled 6 melts of about 103 atoms (starting temperature 3700 to 4200 K) at 82 to 92 K/ps, with its pressure corrected to DFT's, to 45% of their starting temperature, and then to 300 K in a few ps. VASP, in r²SCAN+rVV10 without spin, then relaxed each glass's atoms and volume at 0 K. Springs kept the hot anions from pairing. So fast a quench leaves more disorder than a real glass has, and the composition may really crystallise or unmix.", "cell": "Number 2 of 6. One cell's values scatter about the glass's.", "atoms_in_the_cell": {"Al": 6, "N": 38, "O": 24, "Si": 36}, "structure": {"method": "A learned potential's quench, last relaxed in r²SCAN+rVV10 by our DFT code.", "cubic_cell_side_angstrom": 10.537, "positions_angstrom": {"Al": [[0.3, 3.37, 7.97], [5.92, 0.44, 4.38], [4.59, 1.33, 7.46], [7.02, 1.0, 9.95], [1.59, 9.89, 7.69], [9.65, 4.42, 4.54]], "N": [[8.88, 0.83, 10.12], [10.09, 6.1, 2.08], [10.46, 6.03, 4.78], [1.98, 8.34, 8.63], [9.82, 1.11, 5.3], [5.79, 5.22, 10.05], [8.09, 6.99, 9.2], [5.96, 3.9, 4.48], [3.61, 2.89, 7.98], [0.32, 3.17, 4.04], [9.69, 6.64, 7.27], [7.09, 2.79, 9.72], [8.39, 4.66, 5.76], [3.38, 9.23, 4.77], [1.84, 2.44, 1.81], [9.76, 1.14, 2.47], [8.9, 9.88, 7.56], [7.87, 5.18, 0.69], [3.96, 4.92, 5.91], [3.2, 1.16, 10.41], [1.26, 4.73, 7.08], [1.37, 7.87, 0.9], [6.04, 0.16, 0.8], [1.1, 8.1, 3.56], [5.39, 0.28, 6.14], [0.72, 9.46, 6.06], [7.31, 1.59, 3.81], [3.81, 8.05, 2.34], [6.27, 7.75, 0.8], [2.42, 10.28, 2.33], [6.13, 9.07, 3.91], [9.23, 4.3, 8.62], [4.42, 7.9, 6.98], [0.32, 6.27, 9.85], [6.45, 5.75, 6.76], [4.95, 6.59, 4.41], [1.99, 7.12, 6.2], [3.4, 5.7, 8.34]], "O": [[2.06, 1.17, 4.65], [8.58, 9.84, 4.65], [4.49, 0.99, 3.55], [8.69, 7.67, 3.4], [0.63, 0.17, 0.6], [4.09, 9.16, 10.4], [3.75, 4.27, 2.94], [9.16, 2.03, 7.86], [8.35, 4.16, 3.14], [3.26, 10.42, 7.34], [1.88, 5.18, 1.49], [3.52, 3.89, 0.08], [0.64, 0.48, 8.53], [1.3, 3.02, 9.43], [10.0, 8.78, 9.62], [10.01, 3.56, 1.35], [6.84, 3.03, 7.14], [5.37, 0.73, 8.98], [7.35, 9.4, 9.58], [6.28, 3.3, 1.75], [1.06, 2.31, 6.72], [3.77, 6.63, 0.19], [8.49, 9.56, 1.45], [7.77, 7.7, 5.75]], "Si": [[4.3, 9.54, 6.35], [9.6, 0.63, 8.62], [8.16, 6.24, 6.42], [2.97, 4.4, 7.21], [6.91, 3.16, 3.26], [2.02, 0.86, 1.11], [10.23, 7.05, 3.49], [2.83, 2.61, 9.48], [7.65, 8.45, 4.34], [0.76, 1.98, 5.22], [4.99, 6.41, 6.19], [7.04, 9.31, 0.69], [9.49, 5.93, 8.84], [0.59, 6.1, 6.35], [9.7, 10.1, 6.04], [4.68, 8.14, 3.78], [2.12, 8.58, 2.23], [0.22, 2.59, 2.45], [2.91, 7.27, 7.69], [8.03, 3.16, 8.35], [4.62, 0.16, 10.36], [6.79, 4.21, 6.01], [9.57, 0.25, 0.99], [4.53, 7.9, 0.81], [0.85, 7.95, 9.79], [8.58, 8.63, 8.78], [6.7, 3.96, 0.29], [4.14, 5.37, 9.82], [1.72, 8.44, 5.14], [9.07, 4.81, 1.75], [8.85, 0.92, 3.92], [3.1, 0.28, 3.81], [0.8, 6.23, 0.94], [4.52, 4.86, 4.28], [7.0, 6.44, 10.42], [2.77, 3.89, 1.69]]}}, "density": {"method": "The volume that VASP's r²SCAN+rVV10 gave after the learned potential's quench.", "known_error": "It was 4% from the measured density (root mean square) in 45 oxide glasses and dense films.", "g_per_cm3": 2.97}, "thermal_conductivity": {"method": "Calculated by the harmonic theory of Allen and Feldman, in r²SCAN+rVV10 without spin, by our plane-wave PAW DFT code. That relaxed the cell's atoms again at its volume, to 0.003 eV/Å, and found its force constants by perturbation theory, at 500 eV and Γ. They were interpolated to 4×4×4 wavevectors, with the long-ranged forces of the Born charges. A mode's diffusivity sums its couplings to the others by the heat flux, and we gave that sum's delta function a Gaussian's standard deviation of 1.7 meV, which is four spacings of the lower half of the modes. The modes have Bose–Einstein statistics, and the structure is frozen at every temperature. Anharmonicity, the long free paths of sound waves, any electrons' heat and a film's interfaces are left out.", "known_error": "It usually reads low, and it failed its check on films. For about 55 bulk oxide glasses at room temperature, it gave a median 0.8 of the measured value, and 0.65 to 1.1 for eight in ten. About a quarter of those were measured as diffusivities, which we multiplied by our own heat capacities. For 19 oxide and nitride films the median was 0.8 too, but that range was 0.5 to 1.6, and it predicted the changes between one laboratory's films no better than assuming none. In–Zn and In–Ga–Zn oxides read 0.45 to 0.75, and no oxide of Hf or Zr could be checked. Other temperatures are nearly unchecked, and the cold values can be much lower still, as Si₃N₄'s was at 100 K.", "cautions": ["Some of these results are doubtful; see the notes after them."], "at_300_k_w_per_m_k": 1.31, "along_x_y_and_z_at_300_k_w_per_m_k": [1.28, 1.33, 1.33], "by_temperature_w_per_m_k": {"100 K": 0.494, "150 K": 0.787, "200 K": 1.01, "250 K": 1.18, "300 K": 1.31, "400 K": 1.49, "500 K": 1.6, "600 K": 1.66}, "notes_on_the_results": {"cautions": ["In this cell, halving or doubling the Gaussian changes the value at 100 K by 17%."]}}, "dielectric_response": {"method": "Perturbation theory in r²SCAN+rVV10 by our DFT code, on a shifted 2×2×2 mesh, with the ions' part from the harmonic modes at Γ. One soft mode can dominate that part in a cell.", "known_error": "These weren't themselves checked against measurements. In 356 oxide cells both constants were a median 2% above those of a method in VASP, whose static constant erred by about 25% against measured oxides. That one was 1.6 to 1.8 times too high for five of nine films with much La or Zr, and only 0.4 to 0.6 of the four highest measured constants, those of Nb₂O₅, SrTa₂O₆, LaLuO₃ and a bismuth borate.", "electronic_dielectric_constant": 3.47, "static_dielectric_constant": 7.32, "mean_born_charges_e": {"Al": 2.82, "N": -2.3, "O": -1.95, "Si": 3.26}}, "run_times": ["r²SCAN+rVV10 relaxation, perturbation theory with a field and Allen–Feldman sums in our DFT code (104 atoms): 383 s on 16 vCPUs (AMD EPYC)."]}